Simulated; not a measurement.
{"formula": "BaRh2Zn", "space_group": "R3m", "property": "magnetic ground state among collinear orders", "method": {"name": "r²SCAN", "program": "dft", "known_error": "On metals with no moment on V to Ni or in an f shell in our tests, it told rightly whether a magnet has a net moment or is an antiferromagnet in 4 of 7, gave moments to 7 of 18 that have no magnetic order, and made weak magnets' moments several times too large. Its competing phases and elements may have used any of our builds. Put on one zero, their energies agreed within 0.13 meV per atom in nine of ten, but about one magnetic run in fifty ended in another state."}, "notes": ["The moments are spins alone, and a site's is that within a sphere whose radius is about 0.4 of its atom's shortest bond.", "A label such as Rh1 counts that element's sites, in the structure's order."], "caution": "Some of these results are doubtful; see the notes after them.", "values": {"magnetic_order": "ferromagnetic", "kind_of_order_is_decided_in_this_method": false, "net_moment_μB_per_formula_unit": 0.36, "magnetisation_T": 0.045, "site_moments_μB": {"Rh1": 0.23, "Rh2": 0.2}, "spin_polarisation_at_fermi_level_percent": -74, "list_of_orders": [{"order": "spins opposed in all of the Rh1–Rh2 pairs at 5.37 Å", "energy_meV_per_magnetic_atom": -0.3}, {"order": "parallel spins", "energy_meV_per_magnetic_atom": 0}, {"order": "no moments", "energy_meV_per_magnetic_atom": 3.8}]}, "structure": {"cell": {"a": 4.404, "c": 16.63}, "sites": [["Ba", "3a", 0, 0, 0], ["Rh", "3a", 0, 0, 0.1828], ["Rh", "3a", 0, 0, 0.5057], ["Zn", "3a", 0, 0, 0.8148]], "relaxed_in": "r²SCAN", "starting_structure": "a calculated one from the Alexandria database"}, "ground_state": {"method": "r²SCAN", "program": "dft", "energy_above_hull_meV_per_atom": 33}, "notes_on_the_results": {"notes": ["By their coarse meshes of k-points, the list's energies can be several meV off.", "The polarisation is averaged over about 0.1 eV, and is negative since it favours the minority spin.", "The crystal lies 33 meV per atom above another structure of this formula, one from Alexandria in space group R-3m.", "The magnetic order is undecided, since the lowest states are too close to rank with confidence. One of them has opposed spins and no net moment, and the values are for another. DFT often gives a metal weak moments that the real one lacks, so this one's may not be real.", "This is the lowest state found from nine collinear starts. The list's distances and energies, per Rh, are from rougher runs with fewer k-points, on the structure relaxed from parallel spins. With the full k-points, and relaxed only where that promised a gain, the best other state lies within 0.1 meV per Rh of it."]}}